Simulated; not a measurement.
{"formula": "Ca3Cu2Sn2P4", "space_group": "P-3m1", "property": "band gap", "method": {"name": "HSE06, without phonons or spin–orbit coupling, but for the values that name the coupling", "program": "dft", "known_error": "In our tests on 80 compounds of Cu or Ag, HSE06 missed the measured gap by 0.35 eV on average, and was usually too narrow."}, "notes": ["The change that spin–orbit coupling makes to the gap is from HSE06 made self-consistent with it."], "caution": "The crystal's structure or ground state is in some doubt; see the notes after the results.", "structure": {"cell": {"a": 3.982, "c": 17.304}, "sites": [["Ca", "1a", 0, 0, 0], ["Ca", "2c", 0, 0, 0.227], ["Cu", "2d", "1/3", "2/3", 0.1144], ["Sn", "2d", "1/3", "2/3", 0.5882], ["P", "2d", "1/3", "2/3", 0.3312], ["P", "2d", "1/3", "2/3", 0.8865]], "relaxed_in": "r²SCAN+rVV10", "starting_structure": "a calculated one, made by putting other elements into a structure from the Materials Project or the Crystallography Open Database and relaxing it with the learned potential PET-OMat"}, "values": {"band_gap_eV": 0.24, "gap_type": "indirect", "valence_top_at": "Γ", "conduction_bottom_at": "M", "least_direct_gap_eV": 0.94, "least_direct_gap_at": "Γ", "band_gap_with_spin_orbit_eV": 0.23, "least_direct_gap_with_spin_orbit_eV": 0.92}, "ground_state": {"method": "r²SCAN+rVV10", "program": "dft", "energy_above_hull_meV_per_atom": 10, "band_gap_eV": 0.0, "band_gap_with_spin_orbit_eV": 0.0, "magnetic_order": "none"}, "notes_on_the_results": {"notes": ["The remaining notes are on the crystal's structure and ground state.", "The ground state's bands, in r²SCAN+rVV10, touch or overlap only slightly, and that functional can close a real gap."]}, "run_times": {"this_property": ["HSE06 single point with band energies, 2 runs (11 atoms): 19 s (36 k-points, bands at 3 k-points) and 29 s (98 k-points, bands at 4 k-points) on 16 vCPUs (AMD EPYC).", "HSE06 single point with band energies, 3 runs (11 atoms): from 26 s (72 k-points, bands at 4 k-points) to 67 s (98 k-points, bands at 4 k-points) on 16 vCPUs, summing to 2.3 min.", "HSE06 single point (11 atoms, 72 k-points): 16 s on 16 vCPUs (AMD EPYC).", "HSE06+SOC single point (11 atoms, 72 k-points): 1.7 min on 16 vCPUs (AMD EPYC).", "HSE06+SOC single point with band energies (11 atoms, 72 k-points, bands at 4 k-points): 4.8 min on 32 vCPUs (Intel Xeon).", "Together these used 3.9 vCPU-hours."]}}